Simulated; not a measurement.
{"formula": "La8RhAg2", "space_group": "C2/m", "property": "Bader charges", "method": {"name": "r²SCAN, with Bader's analysis of the density", "program": "our DFT code", "known_error": "In our tests on over 100 crystals, our DFT code's and VASP's mean charges of an element differed by 0.01 e in the median, and by about 0.3 e at most, in perchlorates, where our DFT code's match a calculation with all the electrons."}, "notes": ["Sites are numbered by element in the order of the structure's list, and are given only where an element's atoms differ by 0.05 e or more.", "A Bader charge is not an oxidation state: in a salt it's usually smaller, and in an alloy it also counts how the atoms share the space.", "Our own script averages the atoms' charges, and gives any maximum of the density on a bond between two like atoms of a non-metal or metalloid to those atoms.", "Electrons between the atoms, as in an electride, count as an atom's unless the density has a maximum there."], "values": {"mean_charges_e": {"La": 0.71, "Rh": -2.2, "Ag": -1.75}, "charges_of_unlike_sites_e": {"La1": 0.59, "La2": 0.93, "La3": 0.57, "La4": 0.76}, "mean_basin_volumes_Å3": {"La": 29.6, "Rh": 33.8, "Ag": 34.5}}, "structure": {"cell": {"a": 19.158, "b": 5.435, "c": 6.996, "beta": 111.04}, "sites": [["La", "4i", 0.0885, 0, 0.4439], ["La", "4i", 0.1654, 0, 0.0086], ["La", "4i", 0.2956, 0, 0.6665], ["La", "4i", 0.4797, 0, 0.195], ["Rh", "2a", 0, 0, 0], ["Ag", "4i", 0.333, 0, 0.27]], "relaxed_in": "r²SCAN", "starting_structure": "a calculated one from the Alexandria database"}, "ground_state": {"method": "r²SCAN", "program": "our DFT code", "energy_above_hull_meV_per_atom": 41, "magnetic_order": "none"}, "run_times": {"this_property": ["Our DFT code, r²SCAN single point with Bader charges (11 atoms, 288 k-points): 26 s on 16 vCPUs (Intel Xeon)."]}}